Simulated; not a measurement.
{"material": "amorphous SiO₂/largely crystalline HfO₂ with an oxide layer of Sc, at 10.9×10¹⁴ cations/cm²", "family": "thinner and thicker dipole layers between amorphous silica and largely crystalline hafnia", "design": {"dopant": "Sc", "codopant": null, "share": 50, "cations": 12}, "added_cations_1e14_per_cm2": {"Sc": 10.88}, "method": "Learned potentials made this structure. NEP89 quenched the two films, and PET-MAD relaxed them, and then, with every mass set to 25 u, melted the middle of the stack at 5000 K, held it at 3200 K for 4.5 ps, cooled it to 1400 K in 9 ps and then to 100 K, and relaxed it. r²SCAN at 500 eV (PAW, Γ point, dipole correction) then relaxed it for up to 12 steps, towards 0.12 eV/Å. Atoms tagged 0 stayed where the potentials put them, and those tagged 2 moved as one body. The undoped stacks' and crystalline oxides' values were calculated beforehand in the DFT code, with the same PAW files. A threshold shift is the vacuum step of a blank, which is the same stack with a layer of HfO₂, less this stack's. The blank's layer has as many cations as this one. What HSE06 adds to the blank is taken from a blank with eight. No cell was tested for whether bonds still join the silica to the hafnia.", "check_against_measurements": "At this dose the method failed its check. With La, Al and Y, mean shifts from the blank were 0.37 V off, where predicting no shift gives 0.29, though the three came out in the measured order. From the stack with no layer, which wasn't the check's zero, they were 0.20 V off. The measured values were interpolated or scaled from other doses, and the other elements and quantities are unchecked at this one. Measured with Sc alone, in other stacks: −0.05 V for a whole film of its oxide, with fixed charge taken out (Adachi et al., ECS Transactions 11(4), 157, 2007).", "limits": "There is no silicon channel, gate metal or fixed charge, and the layer was put at the interface by hand. The potentials have no explicit long-range electrostatics. PET-MAD's energies favour large dipoles more than r²SCAN's do, so it probably exaggerates differences between layers. The slab's free faces can set its gap. The melt's height is fixed by an assumed volume for each oxide, which the added thickness mostly repeats.", "note": "This is one small glass. Its step scatters from glass to glass by 0.6 to 1.2 V, depending on the layer, so only the mean of many is a prediction. A state's shares are as the DFT code divides it among the atoms, and another division would give other shares.", "zero_of_the_shifts": "The blank only adds HfO₂ to HfO₂, which should shift nothing, yet its vacuum step lies 0.41 ± 0.05 V from that of the stack with no layer, for an unknown cause. So the zero of these shifts is unsure by about that much, and those from the blank were mostly more negative than the measured ones. This layer's mean shift is negative from the blank and positive from the stack with no layer, so the calculation doesn't show which way it moves a threshold.", "threshold_shift_of_all_cells_V": {"mean": -0.152, "standard_error": 0.078, "cells": 127, "mean_from_the_stack_with_no_layer": 0.263}, "r2SCAN": {"vacuum_step_hafnia_less_silica_eV": -1.43, "slab_gap_eV": 4.409, "highest_filled_state_shares": {"O": 0.95, "Si": 0.0, "Hf": 0.03, "Sc": 0.02}, "lowest_empty_state_shares": {"O": 0.37, "Si": 0.0, "Hf": 0.43, "Sc": 0.2}, "threshold_shift_V": 0.287, "largest_force_left_eV_per_angstrom": 0.088, "dopants": {"Sc": {"effective_coordination_number": 4.75, "oxygen_bond_angstrom": 2.068, "share_of_its_oxygens_on_Si": 0.39, "share_of_its_oxygens_on_Hf": 0.44}}, "Si_O_Si_bridges": 42, "oxygens_on_one_Si": 12, "O_O_bonds": 0}, "structure_from_the_learned_potentials": {"cell_angstrom": [10.5, 10.5, 30.0], "elements": "O O O O O O Si O Si Si Si O O O O O Si Si Si O O O O O O Si Si Si O O O Si O O O O Si O O O O Si O O O O Si Si O O Si Si O O Si O O O O O Si Si Si Si O O O Si O O O Si O O Hf O O Hf O Hf O O O Hf O Hf O O O O Hf O Hf Hf Hf Hf O O O O O O Hf O O O Hf O Hf O O O O Hf O O Hf Hf O O O Hf O O Hf O Hf O O O Hf Hf O O O Hf Hf O O O O Hf O O O Sc Sc Sc O Sc O O Sc O Sc Sc O O O O O O Sc O Sc O O Sc O Sc Sc O O O", "tags": "101110011011010001010010011000100001011110010000100011110011111001010101211122122221221112212111211211222111121122221212211221122111221221112221111111111111111111111111111111", "positions_angstrom": [[8.177, 2.769, 9.728], [5.072, 6.774, 6.528], [4.19, 7.341, 9.716], [3.682, 4.566, 13.83], [1.702, 9.508, 12.558], [7.881, 7.636, 6.19], [1.552, 8.604, 6.533], [6.074, 8.61, 10.831], [3.186, 6.014, 9.714], [4.148, 9.952, 6.365], [8.316, 0.523, 11.832], [9.626, 5.057, 9.806], [2.979, 3.093, 6.435], [2.781, 1.633, 12.601], [3.766, 5.393, 8.257], [9.77, 1.144, 8.622], [4.413, 2.364, 6.666], [5.905, 9.201, 12.3], [8.202, 1.289, 9.026], [3.563, 5.144, 11.054], [1.189, 4.68, 8.016], [5.832, 3.13, 6.358], [9.806, 0.001, 12.087], [2.469, 7.542, 7.397], [9.342, 5.638, 5.469], [9.272, 7.056, 13.156], [4.113, 1.196, 11.865], [9.357, 4.074, 5.916], [6.7, 7.83, 8.382], [0.802, 9.751, 7.396], [1.555, 6.332, 9.742], [0.252, 5.694, 8.877], [4.373, 0.968, 5.818], [9.897, 6.681, 7.877], [2.63, 5.498, 5.934], [6.482, 6.077, 10.234], [3.447, 0.871, 8.819], [5.34, 2.153, 12.208], [0.624, 9.764, 10.02], [6.258, 0.797, 14.704], [7.879, 6.896, 12.319], [7.42, 2.819, 6.638], [1.883, 1.278, 8.636], [2.242, 8.169, 16.651], [0.444, 3.66, 5.828], [4.423, 2.023, 8.254], [1.805, 4.212, 6.56], [0.62, 0.262, 8.636], [7.342, 9.942, 12.601], [3.784, 10.035, 7.958], [9.432, 7.019, 6.337], [6.34, 7.835, 6.804], [4.56, 10.146, 12.381], [7.941, 4.393, 11.73], [5.818, 7.468, 9.725], [10.206, 3.227, 11.554], [8.34, 2.939, 5.23], [7.462, 1.465, 7.571], [5.679, 8.414, 13.669], [3.838, 0.765, 10.343], [4.059, 5.542, 12.582], [6.987, 5.705, 11.717], [9.044, 3.788, 10.622], [3.541, 6.37, 6.982], [8.438, 3.956, 7.314], [7.819, 0.324, 10.261], [2.795, 9.296, 5.66], [4.055, 3.951, 15.279], [5.598, 9.187, 6.24], [10.223, 7.912, 12.101], [0.24, 7.899, 5.793], [0.395, 9.37, 11.626], [7.734, 3.142, 22.752], [3.943, 1.052, 17.385], [2.378, 6.577, 20.628], [3.328, 4.672, 16.555], [7.733, 10.143, 22.753], [3.895, 1.388, 23.249], [3.525, 2.957, 19.048], [1.23, 6.637, 24.344], [7.777, 1.39, 24.709], [10.262, 6.639, 22.95], [10.261, 3.139, 22.952], [7.325, 3.081, 20.563], [2.524, 4.888, 24.72], [1.23, 3.137, 24.345], [1.051, 1.437, 20.718], [6.214, 8.48, 21.081], [6.222, 1.374, 20.866], [7.777, 4.89, 24.707], [6.484, 3.137, 24.339], [3.615, 8.337, 21.143], [9.147, 4.888, 23.237], [2.281, 3.211, 20.61], [7.437, 3.394, 16.926], [7.418, 10.173, 20.684], [0.084, 1.388, 24.765], [0.513, 5.437, 16.927], [8.866, 7.852, 14.542], [5.338, 1.387, 24.77], [5.673, 3.667, 15.509], [9.197, 6.324, 19.839], [1.23, 10.137, 24.345], [0.083, 4.889, 24.766], [2.484, 6.641, 22.763], [6.774, 4.937, 20.772], [10.325, 4.926, 18.851], [8.402, 5.042, 17.225], [4.792, 1.341, 19.317], [10.26, 10.137, 22.954], [1.041, 4.842, 20.554], [3.597, 1.315, 21.049], [5.008, 10.138, 22.957], [6.484, 6.636, 24.338], [2.525, 1.391, 24.721], [5.337, 8.386, 24.77], [4.904, 8.401, 19.506], [9.147, 1.388, 23.237], [8.804, 1.321, 21.031], [2.482, 3.142, 22.762], [7.735, 6.642, 22.752], [7.405, 6.794, 20.578], [3.658, 6.847, 18.997], [2.525, 8.39, 24.719], [3.897, 8.387, 23.247], [8.813, 8.489, 21.061], [10.136, 8.287, 19.436], [5.337, 4.887, 24.77], [7.776, 8.389, 24.707], [6.393, 2.734, 18.65], [2.129, 10.123, 20.676], [10.009, 1.499, 19.333], [0.083, 8.386, 24.767], [5.008, 3.138, 22.957], [1.181, 1.097, 16.547], [6.484, 10.136, 24.339], [9.148, 8.388, 23.237], [9.109, 3.46, 19.753], [3.502, 4.879, 21.161], [8.61, 10.207, 16.029], [5.009, 6.637, 22.956], [3.895, 4.887, 23.249], [2.482, 10.144, 22.763], [1.09, 8.366, 20.905], [1.07, 6.752, 18.962], [9.58, 3.463, 13.388], [2.206, 9.994, 17.294], [2.365, 6.418, 17.354], [0.823, 10.063, 18.925], [3.287, 8.8, 13.483], [0.222, 2.172, 14.31], [9.298, 7.866, 17.546], [7.65, 9.137, 17.634], [3.444, 6.974, 12.908], [9.471, 6.418, 16.119], [4.888, 0.119, 15.874], [9.752, 5.618, 13.817], [8.948, 2.121, 17.56], [6.662, 7.501, 18.807], [8.139, 1.892, 12.648], [3.285, 2.504, 15.31], [6.141, 9.115, 16.309], [7.367, 9.373, 14.704], [0.941, 3.049, 18.658], [9.664, 1.361, 15.865], [3.141, 10.131, 15.046], [8.782, 10.124, 19.103], [6.506, 2.467, 13.768], [6.088, 10.124, 18.976], [2.012, 1.288, 14.312], [2.522, 2.682, 17.287], [3.476, 9.934, 19.144], [8.228, 2.931, 15.099], [5.701, 5.392, 12.635]]}, "structure_after_r2SCAN": {"cell_angstrom": [10.5, 10.5, 30.0], "elements": "O O O O O O Si O Si Si Si O O O O O Si Si Si O O O O O O Si Si Si O O O Si O O O O Si O O O O Si O O O O Si Si O O Si Si O O Si O O O O O Si Si Si Si O O O Si O O O Si O O Hf O O Hf O Hf O O O Hf O Hf O O O O Hf O Hf Hf Hf Hf O O O O O O Hf O O O Hf O Hf O O O O Hf O O Hf Hf O O O Hf O O Hf O Hf O O O Hf Hf O O O Hf Hf O O O O Hf O O O Sc Sc Sc O Sc O O Sc O Sc Sc O O O O O O Sc O Sc O O Sc O Sc Sc O O O", "tags": "101110011011010001010010011000100001011110010000100011110011111001010101211122122221221112212111211211222111121122221212211221122111221221112221111111111111111111111111111111", "positions_angstrom": [[8.146, 2.766, 9.716], [5.072, 6.774, 6.528], [4.138, 7.36, 9.689], [3.621, 4.436, 13.705], [1.632, 9.616, 12.642], [7.881, 7.636, 6.19], [1.552, 8.604, 6.533], [5.976, 8.68, 10.752], [3.167, 6.016, 9.695], [4.148, 9.952, 6.365], [8.259, 0.508, 11.798], [9.597, 5.065, 9.779], [2.979, 3.093, 6.435], [2.694, 1.711, 12.475], [3.766, 5.393, 8.257], [9.77, 1.144, 8.622], [4.413, 2.364, 6.666], [5.792, 9.241, 12.226], [8.202, 1.289, 9.026], [3.553, 5.116, 11.001], [1.189, 4.68, 8.016], [5.832, 3.13, 6.358], [9.734, -0.03, 12.089], [2.469, 7.542, 7.397], [9.342, 5.638, 5.469], [9.228, 7.09, 13.082], [4.05, 1.234, 11.823], [9.357, 4.074, 5.916], [6.7, 7.83, 8.382], [0.802, 9.751, 7.396], [1.54, 6.34, 9.736], [0.252, 5.694, 8.877], [4.373, 0.968, 5.818], [9.897, 6.681, 7.877], [2.63, 5.498, 5.934], [6.399, 6.092, 10.21], [3.447, 0.871, 8.819], [5.287, 2.189, 12.117], [0.638, 9.784, 10.037], [6.213, 0.853, 14.581], [7.864, 6.916, 12.201], [7.42, 2.819, 6.638], [1.883, 1.278, 8.636], [2.009, 8.059, 16.435], [0.444, 3.66, 5.828], [4.423, 2.023, 8.254], [1.805, 4.212, 6.56], [0.62, 0.262, 8.636], [7.234, 9.957, 12.538], [3.784, 10.035, 7.958], [9.432, 7.019, 6.337], [6.34, 7.835, 6.804], [4.465, 10.195, 12.404], [7.869, 4.396, 11.687], [5.767, 7.49, 9.694], [10.169, 3.25, 11.514], [8.34, 2.939, 5.23], [7.462, 1.465, 7.571], [5.546, 8.371, 13.536], [3.845, 0.715, 10.324], [3.996, 5.498, 12.54], [6.929, 5.72, 11.682], [9.0, 3.805, 10.596], [3.541, 6.37, 6.982], [8.438, 3.956, 7.314], [7.802, 0.298, 10.223], [2.795, 9.296, 5.66], [3.94, 3.805, 15.155], [5.598, 9.187, 6.24], [10.244, 7.918, 12.074], [0.24, 7.899, 5.793], [0.374, 9.399, 11.634], [7.474, 3.074, 22.572], [3.732, 1.007, 17.286], [2.15, 6.507, 20.442], [3.129, 4.518, 16.381], [7.474, 10.075, 22.573], [3.636, 1.32, 23.07], [3.316, 2.911, 18.896], [0.97, 6.569, 24.165], [7.518, 1.322, 24.53], [10.002, 6.571, 22.771], [10.001, 3.071, 22.773], [7.12, 3.015, 20.393], [2.265, 4.82, 24.541], [0.97, 3.069, 24.165], [0.825, 1.372, 20.567], [5.978, 8.403, 20.908], [5.999, 1.323, 20.721], [7.517, 4.821, 24.528], [6.225, 3.068, 24.16], [3.379, 8.271, 20.963], [8.888, 4.82, 23.057], [2.039, 3.154, 20.43], [7.315, 3.345, 16.81], [7.176, 10.108, 20.521], [-0.176, 1.319, 24.586], [0.344, 5.36, 16.753], [8.748, 7.878, 14.437], [5.078, 1.318, 24.591], [5.561, 3.601, 15.428], [8.993, 6.263, 19.678], [0.971, 10.068, 24.166], [-0.176, 4.82, 24.587], [2.224, 6.573, 22.584], [6.572, 4.873, 20.584], [10.104, 4.853, 18.666], [8.279, 4.986, 17.14], [4.583, 1.304, 19.18], [10.0, 10.069, 22.774], [0.814, 4.787, 20.375], [3.365, 1.226, 20.872], [4.748, 10.069, 22.778], [6.224, 6.568, 24.159], [2.265, 1.323, 24.542], [5.077, 8.318, 24.59], [4.675, 8.335, 19.336], [8.888, 1.32, 23.058], [8.572, 1.251, 20.865], [2.223, 3.074, 22.582], [7.475, 6.573, 22.572], [7.19, 6.731, 20.392], [3.447, 6.772, 18.812], [2.265, 8.322, 24.539], [3.637, 8.319, 23.068], [8.575, 8.422, 20.885], [9.918, 8.214, 19.269], [5.078, 4.819, 24.59], [7.517, 8.321, 24.527], [6.211, 2.659, 18.482], [1.905, 10.046, 20.493], [9.805, 1.402, 19.193], [-0.177, 8.318, 24.587], [4.749, 3.069, 22.778], [1.035, 1.002, 16.369], [6.225, 10.068, 24.16], [8.888, 8.319, 23.057], [8.909, 3.39, 19.602], [3.264, 4.817, 20.982], [8.462, 10.184, 15.921], [4.749, 6.568, 22.776], [3.636, 4.819, 23.069], [2.223, 10.075, 22.583], [0.859, 8.295, 20.731], [0.86, 6.691, 18.772], [9.556, 3.494, 13.348], [2.049, 9.892, 17.108], [2.177, 6.325, 17.17], [0.601, 10.016, 18.758], [3.255, 8.727, 13.481], [0.151, 2.134, 14.192], [9.079, 7.81, 17.386], [7.424, 9.093, 17.498], [3.295, 6.887, 12.899], [9.331, 6.386, 15.972], [4.737, 0.3, 15.719], [9.693, 5.658, 13.756], [8.797, 2.058, 17.408], [6.448, 7.453, 18.626], [8.105, 1.893, 12.574], [3.252, 2.316, 15.157], [5.926, 9.212, 16.161], [7.219, 9.392, 14.615], [0.742, 2.978, 18.492], [9.546, 1.317, 15.721], [3.045, 10.054, 14.999], [8.554, 10.06, 18.946], [6.477, 2.52, 13.65], [5.854, 10.068, 18.829], [1.868, 1.125, 14.097], [2.329, 2.594, 17.126], [3.238, 9.826, 18.952], [8.166, 2.989, 14.98], [5.649, 5.447, 12.627]]}, "run_times": ["melt and quench of 2 cells with the learned potential PET-MAD, 64 runs (174 atoms): 2,165 to 7,647 s each on 4 vCPUs (AMD EPYC, Intel Xeon).", "r²SCAN relaxation, 128 runs (174 atoms): 92 to 1,336 s each on 16 vCPUs (AMD EPYC, Intel Xeon).", "HSE06 single point, 4 runs (174 atoms): 486 to 856 s each on 16 vCPUs (AMD EPYC, Intel Xeon)."]}